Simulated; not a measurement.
{"formula": "LaVO4", "space_group": "P2_1/c", "property": "a calculation that gave no result", "of": "the optical frequencies, with the atoms that move in each", "method": {"name": "lattice dynamics at Γ, starting from the crystal as relaxed in optB88-vdW", "program": "VASP 6.6.1", "in_general": "The harmonic frequencies at the zone centre of the primitive cell are calculated in the ground state's own method and magnetic order, for a metal or an insulator. They leave out the longitudinal shift, anharmonicity and the rest of the zone, so they can't show that a crystal is stable. Against 15 or more crystals' measurements, r²SCAN's and HSE06's highest frequency was typically 2 or 3% off, more if soft. Our DFT code gives the force constants, or VASP the forces on displaced atoms, from which our own scripts take them. The scripts impose the crystal's symmetry and the acoustic sum rule, and find the modes."}, "notes": ["Its times may leave out other runs that it had begun."], "structure": {"cell": {"a": 6.745, "b": 7.302, "c": 8.415, "beta": 125.87}, "sites": [["La", "4e", 0.1742, 0.156, 0.2764], ["V", "4e", 0.3151, 0.6645, 0.1995], ["O", "4e", 0.1129, 0.6547, 0.6135], ["O", "4e", 0.181, 0.0025, 0.7543], ["O", "4e", 0.3437, 0.6051, 0.0178], ["O", "4e", 0.3879, 0.2198, 0.1162]], "relaxed_in": "optB88-vdW", "starting_structure": "a measured one from the Crystallography Open Database"}, "notes_on_the_results": {"notes": ["VASP's energy converged, but its forces still moved by over 0.0005 eV/Å between restarts, which our script counted as an unconverged SCF. That test of ours is probably too strict here."]}, "run_times": {"this_calculation": ["VASP, optB88-vdW forces in one displaced cell for Γ phonons, 8 runs (24 atoms, 36 k-points): 6.6 to 38 min each on 16 vCPUs (AMD EPYC), summing to 2.1 h.", "VASP, optB88-vdW forces in one displaced cell for Γ phonons, with its SCF unconverged (24 atoms, 36 k-points): 45 min on 16 vCPUs (Intel Xeon).", "Together these used 46 vCPU-hours."]}}